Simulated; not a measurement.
{"formula": "Sr3Ti2O7", "space_group": "I4/mmm", "property": "point defect", "of": {"defect": "Al on Ti's site"}, "method": {"name": "HSE06 supercell at one k-point, with the atoms relaxed from where r²SCAN left them after a search in PBEsol, and corrected for its size, with r²SCAN's changes of energy in a larger supercell of 240 atoms", "program": "VASP 6.6.1, with our DFT code for the band gap and the permittivities, and pydefect 0.10.1 for the correction", "known_error": "Only two deep acceptors' levels were checked, which were 0.06 and 0.13 eV deeper than measured; it binds localised holes less deeply than our study in r²SCAN, by up to 2 eV in the widest gaps; those tests had no larger supercell and no relaxation in the hybrid."}, "notes": ["Charges from +1 to −1 were calculated, in a supercell of 108 atoms whose images lie 11.7 Å apart. There, at one mean-value k-point, away from Γ, VASP relaxed 14 defect structures with PBEsol, and then, with r²SCAN, the best at each charge that the defect held. A relaxation stops, often at its first step in the second functional, once it is predicted to gain under 4 meV more in the first or 8 meV in the second, and that gain is counted. One that runs out of steps may have up to 50 meV left. The size correction (after Kumagai and Oba) uses a static permittivity of 28 to 183 by axis.", "This Al has no valence electron left to give once the defect's charge is −1, so at +1 the further holes are on the host's atoms. Only the nearest neighbours are listed, so longer bonds may be left out.", "In such a compound of Ti, HSE06's gap may be too wide as well as too narrow, and the levels' depths err with it.", "The remaining notes are on the crystal's structure and ground state.", "The gap in r²SCAN is typically 20 to 30% too narrow, by our tests."], "caution": "Some of these results are doubtful; see the notes after them.", "structure": {"cell": {"a": 3.902, "c": 20.343}, "sites": [["Sr", "2a", 0, 0, 0], ["Sr", "4e", 0, 0, 0.1843], ["Ti", "4e", 0, 0, 0.4024], ["O", "2b", 0, 0, 0.5], ["O", "4e", 0, 0, 0.3064], ["O", "8g", 0, 0.5, 0.0961]], "relaxed_in": "r²SCAN", "starting_structure": "a measured one from the Crystallography Open Database"}, "values": {"host_band_gap_eV": 3.46, "stable_charges": [1, -1], "transition_levels": [{"charges": "+1/-1", "above_valence_band_eV": 0.75, "below_conduction_band_eV": 2.71}]}, "ground_state": {"method": "r²SCAN", "program": "our DFT code", "energy_above_hull_meV_per_atom": 0, "magnetic_order": "none"}, "notes_on_the_results": {"notes": ["VASP then relaxed the perfect cell and four of the defect's structures in HSE06, on the same lattice. The perfect cell's atoms moved by up to 0.02 Å, which gained 0.03 eV, and the defect's structures were given the same moves beforehand. The valence-band top is the perfect cell's highest level, moved by r²SCAN's step from its k-point to the true top. The gap of 3.46 eV is HSE06's by our DFT code on r²SCAN's structure, plus the 0.02 eV by which relaxing widened it at the cell's k-point.", "With r²SCAN, VASP also relaxed the states that are stable or nearly so in a larger supercell, of 240 atoms whose images lie 15.3 Å apart, and corrected them likewise. That changed their energies by +0.03 eV at +1, +0.01 eV at 0 and −0.01 eV at −1. HSE06 wasn't run in that cell, and its energies at those charges are given the same changes.", "As the Fermi level rises through the gap, the defect's charge goes from +1 to −1. (+1/−1) lies 0.75 eV above the valence-band top and 2.71 eV below the conduction-band bottom. It takes more than one electron at once (negative U), and there the charge 0 lies 0.26 eV higher.", "Counting from the valence-band top, the study from r²SCAN's energies, in HSE06's gap of 3.44 eV on r²SCAN's structure, has (+1/0) at 0.54 eV; (0/−1) at 0.71 eV. That study's energy at a charge of 0 isn't plain r²SCAN's, whose self-interaction tends to spread a carrier. The trapped hole's energy is taken from its orbital, as calculated in the same structure without that carrier.", "At a charge of −1, it has 6 O at 1.95 Å, where Ti had 6 O at 1.94 to 1.98 Å. At a charge of +1, it has 6 O at 1.80 to 1.96 Å, where Ti had 6 O at 1.94 to 1.98 Å, and lies 0.3 Å off the site, and one O atom has moved 1.0 Å off its site, and two O have formed a bond of 1.50 Å.", "The defect's own relaxation in HSE06 gained 0.07 eV at +1, 0.34 eV at 0 and 0.03 eV at −1. With self-interaction taken out, the study in r²SCAN traps a hole 0.71 eV from the valence-band top, at a charge of 0. Methods can differ by half an eV or more on such a carrier, even on one structure.", "The following capture's numbers are only for information, and aren't settled, since one of its two states isn't counted as stable. At a charge of 0 the defect can capture an electron from the conduction-band bottom, which frees 2.97 eV. The atoms then move, by 2.5 amu^½ Å in mass-weighted distance, and give 1.31 eV to phonons, so the emission peaks at 1.66 eV. Of that relaxation, 0.36 eV is the correction for the cell's size, mostly for the ions' polarisation beyond it. The motion and its forces are only those within the cell. By the forces that set off that motion, the phonons' mean energy is 61 meV, and so the Huang–Rhys factor is 21. That makes the band 0.67 eV wide at half its height in the cold, and 0.73 eV at 300 K. The two states' parabolas cross 0.53 eV up, which is the classical barrier to capture without light. Any error in HSE06's gap passes into these energies. This capture is at the level (0/−1), 0.49 eV above the valence-band top and 2.97 eV below the conduction-band bottom. That isn't among the levels above, since the state at a charge of 0 misses being stable by 0.26 eV where it comes nearest. In that state, with one unpaired electron and 67% of the atoms' spin on one O, it has 6 O at 1.87 to 1.96 Å, where Ti had 6 O at 1.94 to 1.98 Å."]}, "run_times": {"this_property": ["Our DFT code, r²SCAN single point (12 atoms, 64 k-points): 7 s on 4 vCPUs (AMD EPYC).", "Our DFT code, HSE06 single point with band energies (12 atoms, 64 k-points, bands at 4 k-points): 12 min on 16 vCPUs (AMD EPYC).", "Our DFT code, r²SCAN single point with band energies (12 atoms, 144 k-points, bands at 4 k-points): 9 s on 4 vCPUs (AMD EPYC).", "Our DFT code, r²SCAN DFPT Γ-point phonons, permittivity and Born charges with their ground state (12 atoms, 100 k-points, further k-points of its own for the field's response): 16 s on 16 vCPUs (AMD EPYC).", "pydefect, finite-size charge corrections, 27 runs: 2 to 7 s each on 4 vCPUs, summing to 95 s.", "Its runs, timed or not, include those on the perfect crystal, and the semilocal search for the defect's structures."]}}